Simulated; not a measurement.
{"material": "amorphous Al₁O₁.₂₉N₀.₁₄ on monolayer MoTe₂", "family": "amorphous insulators on monolayer channels", "design": {"channel": "MoTe2", "host": "Al", "guest": null, "share": 0.5, "nitrogen": 0.1}, "what": "one periodic stack of amorphous Al₁O₁.₂₉N₀.₁₄ and monolayer MoTe₂, with two interfaces", "formula": "Al71Mo12H8N11O94Te24", "method": "A stack is periodic, with one perfect trigonal prismatic sheet of 12 formula units between the two faces of a film of the insulator. The film was melted and quenched alone by the learned potential PET-MAD, with every mass set to 25 u, and four hydrogens on each face, which extra anions balance (two H₂O in an oxide). Restraints kept it within 21 Å, the anions apart, and each hydrogen on an anion near its face. That potential, with D3's dispersion, laid the sheet on the film and set the stack's height. Then r²SCAN+rVV10 relaxed its atoms for up to about eight steps at Γ, and r²SCAN at one other k-point lined up the sheet and the film's middle by the potentials at their atoms. The insulator's edges are medians over 6 cells of the glass alone, which PET-MAD quenched and r²SCAN relaxed. They are from PBE0 with 1/ε∞ of exact exchange, in one snapshot of PET-MAD's zero-point and 300 K vibrations. The sheet is cut from the 2H crystal, as r²SCAN+rVV10 relaxes that. Its edges are the free sheet's in HSE06, each moved as spin–orbit coupling moves r²SCAN's. The code is our DFT code, but for the crystal, the spin–orbit shifts and the glass's ε∞, which are VASP's.", "check_against_measurements": {"summary": "This method failed its check, against 20 barriers for holes by photoemission on MoS₂ and WS₂ of one or more layers. A change of insulator was 1.31 eV off (root mean square), where 0.5 was allowed and predicting no change gives 1.28. The values were 1.0 eV off, and the worst, one each of TiO₂ and ZnO, 2.5 eV. Three changes of channel on silica were 0.95 eV off, against 0.57. Six conduction edges by internal photoemission were from 0.4 eV too low to 1.4 eV too high. These figures are from before hydrogen was tethered to the anions in the melt. The channel's gap, which the barrier for electrons subtracts, is unchecked, as are the density, the permittivity and the bonds.", "properties": {}}, "caveats": ["The barriers rest on the dipoles of the film's faces, which the potential and the assumed amount of hydrogen set, and the standard errors leave that out. The potential feels no long-range field, and nothing keeps a film unpolarised. So a stack's barriers are for the film's middle, between faces whose own can differ by 2 eV. An insulator that is grown on a sheet may meet it quite differently, and its screening of the sheet's gap isn't included.", "A stack has a gap if r²SCAN gives it over 0.3 eV at its one k-point. The others are averaged in, and the mean is unsound if they are the majority.", "By our own rule, a cell is partly crystallised if its cations' strongest Bragg peak is over half a perfect crystal's. Glassy ones have 0.15 to 0.4 of it, and some lie between.", "The hybrid's gaps of these glasses can miss those of real films by about 2 eV either way. Silica's is 9.9 eV against a measured 8.9 (Afanas'ev and Stesmans, 2000).", "The quick quench leaves defects in some films, such as molecules of water, or silicon with under four anions."], "this_stack": {"electron_barrier_ev": 1.008, "hole_barrier_ev": 4.099, "r2scan_gap_at_one_k_point_ev": 1.522}, "mean_of_all_stacks": {"electron_barrier_ev": 1.384, "hole_barrier_ev": 3.723, "percent_with_a_gap": 100.0}, "partly_crystallised": false, "strongest_bragg_peak_of_the_cations": 0.142, "closest_pair_across_without_hydrogen": {"atoms": "Te–O", "angstrom": 2.98}, "hydrogens_on_no_anion": 0, "quench_ps": 14.7, "structure_from_learned_potential": {"lattice_angstrom": [[12.271, 0.0, 0.0], [-6.135, 10.627, 0.0], [0.0, 0.0, 27.259]], "sites_fractional": [["Mo", 0.1654, 0.6509, 0.0528], ["Te", 0.832, 0.3174, 0.9875], ["Te", 0.8328, 0.3178, 0.1198], ["Mo", 0.331, 0.9833, 0.0541], ["Te", 0.9979, 0.6515, 0.9878], ["Te", 0.0004, 0.6501, 0.12], ["Mo", 0.1647, 0.1498, 0.055], ["Te", 0.8325, 0.8172, 0.9883], ["Te", 0.8308, 0.8169, 0.1201], ["Mo", 0.333, 0.4854, 0.0535], ["Te", 0.999, 0.1502, 0.9884], ["Te", 0.9982, 0.1512, 0.12], ["Mo", 0.4993, 0.8169, 0.0525], ["Te", 0.1653, 0.4837, 0.9872], ["Te", 0.1662, 0.4854, 0.1189], ["Mo", 0.4997, 0.3174, 0.0545], ["Te", 0.1622, 0.9825, 0.9897], ["Te", 0.166, 0.9834, 0.121], ["Mo", 0.6652, 0.6504, 0.0538], ["Te", 0.3315, 0.3158, 0.9887], ["Te", 0.3329, 0.3188, 0.1197], ["Mo", 0.8321, 0.984, 0.0541], ["Te", 0.4994, 0.65, 0.987], ["Te", 0.4989, 0.6514, 0.1194], ["Mo", 0.6666, 0.1515, 0.0542], ["Te", 0.3317, 0.8184, 0.987], ["Te", 0.3332, 0.8157, 0.118], ["Mo", 0.8329, 0.4839, 0.0539], ["Te", 0.4989, 0.1497, 0.9889], ["Te", 0.4983, 0.1497, 0.12], ["Mo", 0.998, 0.8169, 0.0551], ["Te", 0.6663, 0.4837, 0.9879], ["Te", 0.6664, 0.4845, 0.1196], ["Mo", 0.9986, 0.3178, 0.0537], ["Te", 0.667, 0.9856, 0.9877], ["Te", 0.664, 0.9829, 0.1194], ["Al", 0.4166, 0.2408, 0.6817], ["Al", 0.6407, 0.3267, 0.7412], ["O", 0.2518, 0.5805, 0.7624], ["O", 0.6643, 0.6175, 0.4614], ["O", 0.3829, 0.0904, 0.465], ["Al", 0.2112, 0.0863, 0.7669], ["O", 0.4834, 0.7366, 0.7836], ["O", 0.8001, 0.179, 0.835], ["Al", 0.65, 0.4161, 0.8512], ["Al", 0.0393, 0.1776, 0.5264], ["O", 0.0124, 0.0403, 0.5541], ["Al", 0.9802, 0.4247, 0.5701], ["O", 0.8647, 0.1153, 0.4128], ["O", 0.3439, 0.3992, 0.3526], ["O", 0.295, 0.8767, 0.2186], ["Al", 0.7877, 0.2094, 0.4125], ["Al", 0.0594, 0.3507, 0.4549], ["O", 0.3135, 0.8857, 0.743], ["Al", 0.3971, 0.3048, 0.3806], ["Al", 0.7531, 0.7627, 0.7276], ["O", 0.7908, 0.5815, 0.6123], ["O", 0.7621, 0.8885, 0.5077], ["O", 0.5913, 0.2996, 0.5107], ["O", 0.6684, 0.3167, 0.6143], ["O", 0.7082, 0.872, 0.7066], ["O", 0.3311, 0.7409, 0.4199], ["N", 0.4552, 0.894, 0.4936], ["O", 0.3301, 0.2648, 0.7381], ["Al", 0.021, 0.9171, 0.5817], ["O", 0.6103, 0.6872, 0.5755], ["Al", 0.8994, 0.821, 0.3867], ["O", 0.2969, 0.7985, 0.3183], ["Al", 0.3901, 0.8209, 0.6479], ["O", 0.0657, 0.0908, 0.7688], ["Al", 0.0215, 0.1699, 0.7252], ["Al", 0.6728, 0.5872, 0.3356], ["O", 0.253, 0.1671, 0.4012], ["Al", 0.2818, 0.3583, 0.6997], ["Al", 0.408, 0.3224, 0.7979], ["O", 0.1721, 0.0108, 0.6081], ["O", 0.0514, 0.6036, 0.2877], ["O", 0.5201, 0.0997, 0.8392], ["O", 0.6869, 0.1031, 0.4599], ["Al", 0.7763, 0.147, 0.6135], ["O", 0.9135, 0.3467, 0.4406], ["Al", 0.5009, 0.9505, 0.5573], ["O", 0.8733, 0.1393, 0.7283], ["Al", 0.8084, 0.6176, 0.4728], ["Al", 0.3092, 0.3253, 0.5828], ["O", 0.4956, 0.6154, 0.3973], ["Al", 0.6457, 0.1023, 0.8146], ["O", 0.4956, 0.2961, 0.8796], ["O", 0.7731, 0.3909, 0.8542], ["O", 0.3619, 0.9831, 0.557], ["O", 0.4645, 0.8094, 0.5926], ["Al", 0.7155, 0.4103, 0.38], ["O", 0.8725, 0.1163, 0.5235], ["O", 0.4945, 0.9892, 0.3857], ["N", 0.595, 0.0064, 0.7563], ["Al", 0.5688, 0.1436, 0.6354], ["Al", 0.1021, 0.4649, 0.7447], ["O", 0.5552, 0.5851, 0.3018], ["O", 0.5849, 0.4485, 0.3771], ["O", 0.74, 0.7389, 0.3684], ["Al", 0.911, 0.6388, 0.5626], ["O", 0.3683, 0.4908, 0.5766], ["N", 0.0064, 0.9928, 0.3804], ["Al", 0.7808, 0.0229, 0.4686], ["O", 0.3218, 0.1573, 0.8148], ["O", 0.679, 0.5663, 0.8607], ["Al", 0.2141, 0.4694, 0.5524], ["Al", 0.5666, 0.5389, 0.7069], ["O", 0.6417, 0.6216, 0.7603], ["O", 0.4113, 0.509, 0.7139], ["N", 0.2165, 0.0001, 0.2932], ["N", 0.4904, 0.0217, 0.2951], ["Al", 0.4268, 0.5761, 0.3348], ["O", 0.9245, 0.7606, 0.4427], ["Al", 0.4425, 0.2495, 0.4914], ["O", 0.2791, 0.7692, 0.8246], ["O", 0.0795, 0.2104, 0.4639], ["Al", 0.9714, 0.6363, 0.3321], ["O", 0.3476, 0.2243, 0.546], ["N", 0.8657, 0.8574, 0.6091], ["Al", 0.5338, 0.5147, 0.4289], ["O", 0.5716, 0.3665, 0.7899], ["O", 0.8646, 0.621, 0.784], ["O", 0.8031, 0.0058, 0.3247], ["O", 0.4355, 0.3563, 0.4479], ["O", 0.7774, 0.4753, 0.4381], ["Al", 0.3244, 0.0726, 0.4046], ["O", 0.0629, 0.2461, 0.345], ["Al", 0.4628, 0.0136, 0.7244], ["Al", 0.0547, 0.3758, 0.6542], ["O", 0.7989, 0.5449, 0.338], ["Al", 0.9697, 0.9168, 0.77], ["Al", 0.2088, 0.7729, 0.4106], ["O", 0.7825, 0.4505, 0.7079], ["Al", 0.1653, 0.0983, 0.6575], ["O", 0.971, 0.4512, 0.779], ["N", 0.3752, 0.4449, 0.8143], ["O", 0.8003, 0.0208, 0.6186], ["O", 0.681, 0.6585, 0.6716], ["Al", 0.8434, 0.9707, 0.563], ["O", 0.707, 0.1659, 0.6684], ["O", 0.1895, 0.8192, 0.4717], ["Al", 0.6738, 0.267, 0.5524], ["N", 0.1245, 0.3398, 0.7104], ["O", 0.2615, 0.5438, 0.3257], ["Al", 0.3352, 0.9415, 0.4946], ["O", 0.1375, 0.4779, 0.6061], ["O", 0.9118, 0.8694, 0.7094], ["O", 0.9904, 0.5692, 0.5975], ["O", 0.1657, 0.2988, 0.5579], ["O", 0.2183, 0.9192, 0.386], ["O", 0.1103, 0.9127, 0.7785], ["Al", 0.9406, 0.0967, 0.3588], ["Al", 0.3943, 0.5704, 0.7741], ["Al", 0.3857, 0.72, 0.4773], ["Al", 0.9235, 0.5586, 0.7438], ["O", 0.3002, 0.0097, 0.8987], ["N", 0.7044, 0.2586, 0.3705], ["O", 0.0436, 0.4951, 0.6886], ["O", 0.9283, 0.5881, 0.5027], ["Al", 0.7367, 0.1391, 0.7274], ["O", 0.0218, 0.09, 0.6698], ["Al", 0.6162, 0.7757, 0.3817], ["N", 0.63, 0.1068, 0.5764], ["O", 0.4672, 0.9861, 0.6603], ["O", 0.8223, 0.8176, 0.7953], ["O", 0.4465, 0.1882, 0.3669], ["Al", 0.4586, 0.8786, 0.3348], ["O", 0.09, 0.6472, 0.3772], ["O", 0.2195, 0.0317, 0.7044], ["O", 0.3009, 0.6245, 0.5286], ["O", 0.4286, 0.7773, 0.7037], ["Al", 0.0874, 0.6332, 0.6517], ["Al", 0.1615, 0.858, 0.7272], ["Al", 0.5531, 0.1352, 0.3489], ["Al", 0.7165, 0.4495, 0.6496], ["Al", 0.5732, 0.8521, 0.7368], ["O", 0.4333, 0.1643, 0.6293], ["Al", 0.7559, 0.6535, 0.8102], ["O", 0.7926, 0.6764, 0.5327], ["O", 0.5629, 0.3995, 0.6852], ["O", 0.0328, 0.8028, 0.5483], ["Al", 0.192, 0.3893, 0.3597], ["N", 0.2911, 0.2672, 0.6473], ["Al", 0.1814, 0.633, 0.3232], ["O", 0.648, 0.8916, 0.4257], ["Al", 0.058, 0.8404, 0.4838], ["Al", 0.4064, 0.1246, 0.8605], ["Al", 0.1073, 0.0963, 0.4323], ["Al", 0.1116, 0.9422, 0.3436], ["O", 0.2314, 0.76, 0.6432], ["Al", 0.6683, 0.7187, 0.5119], ["Al", 0.8693, 0.4365, 0.4774], ["Al", 0.5543, 0.9626, 0.4402], ["O", 0.9806, 0.7842, 0.3406], ["O", 0.8335, 0.361, 0.5357], ["O", 0.7248, 0.2557, 0.7656], ["O", 0.5142, 0.7739, 0.3354], ["Al", 0.7373, 0.6947, 0.609], ["O", 0.0672, 0.4132, 0.5164], ["Al", 0.3254, 0.0907, 0.5827], ["Al", 0.8584, 0.9489, 0.6634], ["Al", 0.3125, 0.9305, 0.2784], ["O", 0.5117, 0.6939, 0.4975], ["O", 0.5045, 0.1801, 0.7182], ["O", 0.1792, 0.4409, 0.4171], ["O", 0.9233, 0.2919, 0.6142], ["Al", 0.8408, 0.3312, 0.8166], ["O", 0.0471, 0.6973, 0.7085], ["O", 0.1184, 0.9991, 0.4758], ["Al", 0.3379, 0.7538, 0.7681], ["Al", 0.455, 0.6617, 0.5613], ["H", 0.201, 0.0421, 0.2643], ["H", 0.8027, 0.9829, 0.2911], ["H", 0.2152, 0.8022, 0.2129], ["H", 0.5418, 0.0437, 0.2637], ["H", 0.2721, 0.9268, 0.8856], ["H", 0.3856, 0.4681, 0.8504], ["H", 0.4661, 0.3231, 0.9075], ["H", 0.2639, 0.705, 0.8482]]}, "structure_after_r2scan": {"lattice_angstrom": [[12.271, 0.0, 0.0], [-6.135, 10.627, 0.0], [0.0, 0.0, 27.259]], "sites_fractional": [["Mo", 0.1411, 0.602, 0.0467], ["Te", 0.8094, 0.2692, 0.9815], ["Te", 0.8099, 0.2686, 0.1142], ["Mo", 0.3086, 0.9364, 0.0477], ["Te", 0.9742, 0.6022, 0.9813], ["Te", 0.977, 0.6016, 0.1144], ["Mo", 0.1402, 0.1009, 0.0483], ["Te", 0.8087, 0.7687, 0.9817], ["Te", 0.8075, 0.7689, 0.1143], ["Mo", 0.3098, 0.4374, 0.0474], ["Te", 0.9752, 0.1014, 0.9815], ["Te", 0.9747, 0.102, 0.1141], ["Mo", 0.4755, 0.7683, 0.0468], ["Te", 0.1418, 0.4352, 0.9813], ["Te", 0.1424, 0.4364, 0.1131], ["Mo", 0.4765, 0.269, 0.0486], ["Te", 0.1379, 0.9326, 0.9829], ["Te", 0.1413, 0.9346, 0.1141], ["Mo", 0.6415, 0.6035, 0.0479], ["Te", 0.3084, 0.2681, 0.983], ["Te", 0.3086, 0.2697, 0.1137], ["Mo", 0.8093, 0.9358, 0.0478], ["Te", 0.4762, 0.6023, 0.9808], ["Te", 0.4748, 0.603, 0.1138], ["Mo", 0.6432, 0.1034, 0.0481], ["Te", 0.3086, 0.7704, 0.9811], ["Te", 0.3085, 0.7673, 0.1122], ["Mo", 0.8113, 0.4356, 0.0483], ["Te", 0.477, 0.1034, 0.9828], ["Te", 0.4756, 0.102, 0.1144], ["Mo", 0.973, 0.7664, 0.0487], ["Te", 0.6447, 0.4369, 0.9835], ["Te", 0.6436, 0.4367, 0.1139], ["Mo", 0.9754, 0.268, 0.0476], ["Te", 0.6432, 0.9369, 0.9816], ["Te", 0.6413, 0.9348, 0.1134], ["Al", 0.421, 0.2505, 0.6835], ["Al", 0.6442, 0.3356, 0.7429], ["O", 0.2563, 0.5932, 0.7649], ["O", 0.6679, 0.6259, 0.463], ["O", 0.3859, 0.0992, 0.466], ["Al", 0.2134, 0.0932, 0.7682], ["O", 0.4903, 0.7447, 0.785], ["O", 0.8057, 0.1869, 0.8351], ["Al", 0.6498, 0.4214, 0.8536], ["Al", 0.0438, 0.1871, 0.5274], ["O", 0.0162, 0.0506, 0.5558], ["Al", 0.9843, 0.4336, 0.5719], ["O", 0.8684, 0.1227, 0.4135], ["O", 0.3486, 0.4095, 0.3544], ["O", 0.3257, 0.9065, 0.2164], ["Al", 0.793, 0.2186, 0.4135], ["Al", 0.0652, 0.3616, 0.4563], ["O", 0.3155, 0.8927, 0.7448], ["Al", 0.4012, 0.3139, 0.3817], ["Al", 0.7584, 0.7707, 0.7295], ["O", 0.7959, 0.5911, 0.6138], ["O", 0.7658, 0.8973, 0.5093], ["O", 0.5943, 0.3063, 0.5123], ["O", 0.6729, 0.3261, 0.6161], ["O", 0.7131, 0.8801, 0.7082], ["O", 0.335, 0.7504, 0.4217], ["N", 0.4598, 0.9036, 0.4952], ["O", 0.3355, 0.2726, 0.7396], ["Al", 0.0254, 0.9275, 0.5829], ["O", 0.6144, 0.695, 0.5771], ["Al", 0.9043, 0.8312, 0.3877], ["O", 0.3027, 0.8085, 0.3171], ["Al", 0.3952, 0.8303, 0.6497], ["O", 0.0686, 0.0985, 0.7706], ["Al", 0.0247, 0.1784, 0.7274], ["Al", 0.6773, 0.597, 0.3371], ["O", 0.2579, 0.1759, 0.4024], ["Al", 0.2863, 0.3668, 0.703], ["Al", 0.4112, 0.3281, 0.8014], ["O", 0.1763, 0.0211, 0.6095], ["O", 0.0535, 0.6095, 0.2888], ["O", 0.527, 0.1147, 0.8403], ["O", 0.6918, 0.1125, 0.461], ["Al", 0.7796, 0.1559, 0.6156], ["O", 0.9185, 0.3559, 0.4421], ["Al", 0.5053, 0.9601, 0.5589], ["O", 0.8759, 0.1458, 0.729], ["Al", 0.8124, 0.6265, 0.4741], ["Al", 0.3135, 0.335, 0.5848], ["O", 0.5, 0.6247, 0.3987], ["Al", 0.6497, 0.11, 0.8168], ["O", 0.4883, 0.3013, 0.8774], ["O", 0.7736, 0.397, 0.8551], ["O", 0.3663, 0.9933, 0.5583], ["O", 0.4697, 0.819, 0.5942], ["Al", 0.72, 0.4194, 0.3813], ["O", 0.8769, 0.1253, 0.5244], ["O", 0.4976, 0.9986, 0.3869], ["N", 0.5986, 0.0147, 0.7582], ["Al", 0.5718, 0.1527, 0.6376], ["Al", 0.1072, 0.4756, 0.7469], ["O", 0.5591, 0.5934, 0.3033], ["O", 0.5895, 0.4583, 0.3786], ["O", 0.7441, 0.7489, 0.37], ["Al", 0.9158, 0.6484, 0.564], ["O", 0.3725, 0.5007, 0.5785], ["N", 0.0116, 0.0028, 0.3808], ["Al", 0.7854, 0.0319, 0.4696], ["O", 0.3233, 0.162, 0.8154], ["O", 0.681, 0.5725, 0.8621], ["Al", 0.2181, 0.4787, 0.554], ["Al", 0.5707, 0.5477, 0.7085], ["O", 0.6451, 0.6301, 0.7619], ["O", 0.4155, 0.5183, 0.7159], ["N", 0.2206, 0.0069, 0.2927], ["N", 0.4989, 0.033, 0.2962], ["Al", 0.4316, 0.5867, 0.3359], ["O", 0.9283, 0.7698, 0.4439], ["Al", 0.4458, 0.258, 0.4928], ["O", 0.3081, 0.7952, 0.829], ["O", 0.0846, 0.2208, 0.465], ["Al", 0.9756, 0.6455, 0.3328], ["O", 0.3522, 0.234, 0.5478], ["N", 0.8707, 0.867, 0.6109], ["Al", 0.5375, 0.5236, 0.4303], ["O", 0.5748, 0.3757, 0.791], ["O", 0.8675, 0.6312, 0.7846], ["O", 0.8127, 0.0225, 0.3232], ["O", 0.4398, 0.3653, 0.4493], ["O", 0.7816, 0.484, 0.4396], ["Al", 0.33, 0.082, 0.405], ["O", 0.0686, 0.2583, 0.3475], ["Al", 0.4656, 0.0217, 0.7264], ["Al", 0.0587, 0.3839, 0.6563], ["O", 0.8029, 0.5545, 0.3393], ["Al", 0.9728, 0.9247, 0.7724], ["Al", 0.2133, 0.7826, 0.4118], ["O", 0.7865, 0.4593, 0.7094], ["Al", 0.1694, 0.1078, 0.6592], ["O", 0.9746, 0.4609, 0.7805], ["N", 0.3699, 0.4473, 0.8149], ["O", 0.8053, 0.0306, 0.6202], ["O", 0.686, 0.6671, 0.6732], ["Al", 0.8477, 0.9809, 0.5644], ["O", 0.7094, 0.1735, 0.6703], ["O", 0.1932, 0.8288, 0.473], ["Al", 0.678, 0.276, 0.5542], ["N", 0.1285, 0.3491, 0.7131], ["O", 0.2665, 0.5542, 0.3268], ["Al", 0.3391, 0.9507, 0.496], ["O", 0.1412, 0.4854, 0.608], ["O", 0.9167, 0.8788, 0.7114], ["O", 0.9947, 0.5783, 0.599], ["O", 0.1707, 0.3081, 0.5591], ["O", 0.2234, 0.9286, 0.3866], ["O", 0.1129, 0.9197, 0.78], ["Al", 0.9466, 0.1078, 0.3593], ["Al", 0.3984, 0.5789, 0.7764], ["Al", 0.3896, 0.7291, 0.4788], ["Al", 0.9266, 0.5679, 0.7452], ["O", 0.2897, 0.995, 0.891], ["N", 0.71, 0.2684, 0.3717], ["O", 0.0491, 0.5046, 0.6904], ["O", 0.9324, 0.5969, 0.5041], ["Al", 0.7408, 0.1484, 0.7293], ["O", 0.0263, 0.1001, 0.6715], ["Al", 0.6194, 0.7845, 0.3833], ["N", 0.6338, 0.116, 0.5784], ["O", 0.4699, 0.9949, 0.6622], ["O", 0.8251, 0.8254, 0.7971], ["O", 0.4518, 0.1987, 0.3677], ["Al", 0.4635, 0.8889, 0.3349], ["O", 0.0959, 0.6585, 0.3777], ["O", 0.2221, 0.039, 0.7057], ["O", 0.305, 0.6335, 0.5301], ["O", 0.4345, 0.7887, 0.7057], ["Al", 0.0919, 0.6416, 0.6531], ["Al", 0.1642, 0.8669, 0.7286], ["Al", 0.559, 0.1453, 0.3498], ["Al", 0.7213, 0.459, 0.6512], ["Al", 0.5792, 0.8608, 0.7387], ["O", 0.4373, 0.174, 0.6309], ["Al", 0.7583, 0.6612, 0.8123], ["O", 0.7965, 0.6847, 0.5342], ["O", 0.5673, 0.4087, 0.6862], ["O", 0.0367, 0.8129, 0.5496], ["Al", 0.1979, 0.4014, 0.3614], ["N", 0.2951, 0.2773, 0.6493], ["Al", 0.1865, 0.6438, 0.323], ["O", 0.6517, 0.9009, 0.4271], ["Al", 0.0616, 0.8499, 0.485], ["Al", 0.4035, 0.1246, 0.8613], ["Al", 0.1116, 0.1058, 0.433], ["Al", 0.1169, 0.9512, 0.3436], ["O", 0.2364, 0.7673, 0.6446], ["Al", 0.6721, 0.727, 0.5134], ["Al", 0.8737, 0.4451, 0.479], ["Al", 0.5582, 0.9725, 0.4413], ["O", 0.985, 0.7935, 0.3418], ["O", 0.8378, 0.37, 0.5373], ["O", 0.7289, 0.2649, 0.7668], ["O", 0.5188, 0.7837, 0.3369], ["Al", 0.742, 0.7041, 0.6106], ["O", 0.0713, 0.4229, 0.518], ["Al", 0.3297, 0.1003, 0.5844], ["Al", 0.8632, 0.9583, 0.6653], ["Al", 0.3213, 0.9426, 0.277], ["O", 0.5157, 0.7028, 0.4991], ["O", 0.5092, 0.1886, 0.7194], ["O", 0.1857, 0.4533, 0.4189], ["O", 0.9265, 0.3011, 0.6164], ["Al", 0.8442, 0.3396, 0.8181], ["O", 0.0508, 0.7064, 0.7096], ["O", 0.1198, 0.0081, 0.4769], ["Al", 0.3468, 0.7659, 0.7705], ["Al", 0.4593, 0.671, 0.563], ["H", 0.206, 0.0502, 0.2639], ["H", 0.8133, 0.0084, 0.2887], ["H", 0.2468, 0.8534, 0.2004], ["H", 0.5483, 0.0554, 0.2643], ["H", 0.2786, 0.9187, 0.8755], ["H", 0.3576, 0.4587, 0.8511], ["H", 0.4584, 0.3258, 0.9061], ["H", 0.3204, 0.7523, 0.8561]]}, "definitions": "The barrier for holes is the channel's valence edge less the insulator's, and that for electrons is the insulator's conduction edge less the channel's. By our own rule, the glass's valence edge passes over one filled level for every 20 anions, which in oxides usually puts it 0.2 to 0.7 eV under the highest, and with nitrogen can put it further. Its conduction edge passes over up to as many empty levels that are spread over fewer than ten atoms.", "run_times": ["r²SCAN and HSE06 on the channel in our DFT code, 2 runs (3 to 12 atoms): 17 to 235 s each on 16 vCPUs (AMD EPYC, Intel Xeon).", "melt, quench and vibrations of the glass with PET-MAD, 6 runs (124 atoms): 1,336 to 3,092 s each on 4 vCPUs (AMD EPYC, Intel Xeon).", "r²SCAN relaxation of the glass in our DFT code, 6 runs (124 atoms): 96 to 401 s each on 16 vCPUs (AMD EPYC, Intel Xeon).", "levels of the glass in our DFT code, once with HSE06 and twice with dielectric-dependent PBE0, 6 runs (124 atoms): 102 to 258 s each on 16 vCPUs (AMD EPYC, Intel Xeon).", "melt and quench of the film with PET-MAD, 16 runs (184 atoms): 1,417 to 3,741 s each on 4 vCPUs (AMD EPYC, Intel Xeon).", "relaxation of the sheet on the film with PET-MAD and D3, 16 runs (220 atoms): 373 to 1,086 s each on 4 vCPUs (AMD EPYC, Intel Xeon).", "r²SCAN+rVV10 relaxation of the stack in our DFT code, 16 runs (220 atoms): 95 to 338 s each on 16 vCPUs (AMD EPYC, Intel Xeon)."]}